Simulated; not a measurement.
{"formula": "YHf2Ru3", "space_group": "P4/mmm", "property": "orbital make-up of the electronic states", "method": {"name": "r²SCAN, with Löwdin's projections of the states", "program": "our DFT code", "known_error": "In our tests on 61 crystals, our DFT code and VASP agreed within 0.05 eV on a centre and 1 point on a share nine times in ten, but another choice of orbitals often changes a share by 10 to 60% of itself, and typically moves a centre by 0.1 eV, or by 0.3 for an early metal's d and 0.7 for a metal's p."}, "notes": ["Our DFT code projects the states on free atoms' orbitals, made orthogonal by Löwdin's method, and our own script averages over energy, so counts and shares are approximate.", "A shell's centre is the mean energy of the middle 80% of its filled states, over all its element's atoms, and its marks are the means around their 10% and 90% points. Its count includes its share of the bonds, so a formally empty shell has one too.", "Energies are from the Fermi level, and states are counted down to −12 eV, or −17 for Y 4d and Hf 5d. A shell may have gaps between its marks, so its centre is a mean and needn't be a level. Weight in a distant band can pull a mark far out, and the centre too.", "Densities of states are of both spins, and are converged to about 5%, except beside narrow peaks and in dips. Those at the Fermi level are averaged over about 0.1 eV, so beside a steep edge they take in its tail.", "The rest of the states lies in shells that aren't named, such as most elements' outer s, or in no orbital, as between the atoms. Most metals' empty p shells aren't projected on, so their neighbours' counts and shares take in part of that weight.", "The d shell of Y is wide enough to take in part of the neighbours' states, so its weight in the filled states and at the Fermi level can be too high.", "These states are calculated without spin–orbit coupling, which would split Hf 5d."], "values": {"filled_shells": {"Y 4d": {"electrons_per_atom": 2.1, "centre_eV": -2.04, "lower_mark_eV": -3.6, "upper_mark_eV": -0.5}, "Hf 5d": {"electrons_per_atom": 2.8, "centre_eV": -2.58, "lower_mark_eV": -4.1, "upper_mark_eV": -0.8}, "Ru 4d": {"electrons_per_atom": 7.4, "centre_eV": -2.15, "lower_mark_eV": -3.7, "upper_mark_eV": -0.9}}, "states_at_the_fermi_level_per_eV_per_atom": 0.29, "mean_states_per_eV_per_atom_in_ranges_from_the_fermi_level": {"−1.5 to 0 eV": 1.07, "−0.3 to 0 eV": 0.35, "0 to 0.3 eV": 0.25, "0 to 1.5 eV": 0.41}, "shares_at_the_fermi_level_percent": {"Ru 4d": 37, "Hf 5d": 21, "Y 4d": 13, "the rest": 28}, "states_at_the_fermi_level_per_eV_per_atom_of_its_element": {"Y 4d": 0.23, "Hf 5d": 0.18, "Ru 4d": 0.22}}, "structure": {"cell": {"a": 3.266, "c": 9.955}, "sites": [["Y", "1a", 0, 0, 0], ["Hf", "2g", 0, 0, 0.3365], ["Ru", "1d", 0.5, 0.5, 0.5], ["Ru", "2h", 0.5, 0.5, 0.1849]], "relaxed_in": "r²SCAN", "starting_structure": "a calculated one from the Alexandria database"}, "ground_state": {"method": "r²SCAN", "program": "our DFT code", "energy_above_hull_meV_per_atom": 0, "magnetic_order": "none"}, "notes_on_the_results": {"notes": ["Within 1.5 eV of the Fermi level the density of states, per eV and atom and averaged over about 0.1 eV, is highest (1.92) at −1.45 eV. Within 1.5 eV of the Fermi level it is lowest (0.14) at +0.60 eV."]}, "run_times": {"this_property": ["Our DFT code, r²SCAN single point with density of states (6 atoms, 484 k-points, 2,800-point k-mesh for the density of states): 37 s on 4 vCPUs (AMD EPYC)."]}}